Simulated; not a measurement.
{"material": "amorphous Sb₃₇Ge₃₂Te₃₁", "family": "selector and phase-change alloys", "design": {"base": "Ge", "second": "Sb", "second_percent": 37, "third": "Te", "third_percent": 31, "fourth": null, "fourth_percent": 0}, "nominal_atomic_percent": {"Ge": 32.0, "Sb": 37.0, "Te": 31.0}, "method": "One cell of this glass, which learned potentials quenched from the melt and DFT then relaxed. One cell's values scatter about the glass's. The melts were cooled under a load, which was chosen to bring six trial glasses near their measured densities. So fast a quench leaves more disorder than a real glass has, and the composition may really crystallise or unmix. The cells were relaxed in r²SCAN+rVV10 at one k-point, without spin, first by VASP and then more tightly by our DFT code, which moved this cell's atoms by up to 0.45 Å. The density, the neighbours, the spectrum and HSE06's levels are our DFT code's, of the cells as it left them. The moduli, the formation energy and any dielectric constant are VASP's, of the cells as VASP had left them. A cell counts as relaxed if no force is over 0.15 eV/Å. A learned potential proposes how the ions follow a strain or a field, and directions in which it slides are pinned. That can leave one cell's modulus a fifth too high. The moduli are Voigt's averages, an upper bound. Neighbours are counted within 0.4 Å of the sum of their covalent radii but not across four-membered rings, and their means are over the atoms. The mean bond length averages each kind of bond's median. The formation energy is from the elements' crystals and molecules, whose runs had their own cutoff and k-meshes, with no correction. The electrons' responses are plain r²SCAN's. The spectrum is our DFT code's, of independent electrons on a 2×2×2 mesh, with the empty bands raised by HSE06's shift. Tauc's line is fitted where α is 100,000 to 400,000 per cm. The index is at 1550 nm, from that spectrum alone. The index leaves out the defects' absorption, below the Tauc gap or under 0.25 eV in r²SCAN. A nearly gapless cell's index can be a fifth from the others'. In plain r²SCAN this cell's gap is 0.28 eV at Γ, but it has none on the spectrum's mesh, so a gap at Γ overstates its band gap.", "check_against_measurements": {"summary": "Against measurements on chalcogenide films and glasses, this method's mean error, and its root-mean-square error in a change, were: density 3% low and 4% (32 cases, and 1 with no value); Young's modulus 14% low and 20% (32 cases); index 7% high and 11% (18 cases); dielectric constant κ 4% high and 24% (8 cases, and 2 with no value); Tauc gap 22% low and 29% (27 cases). Over amorphous materials of all sorts, they were 1% high and 2% for 50 bond lengths, and 1% high and 13% for 53 coordination numbers. Between like materials the Tauc gap did no better than predicting no change. There were too few cases to judge dielectric constant κ. No formation energy or thermal conductivity was compared. The check didn't have our DFT code's relaxation, spectra and levels, so the errors with those are untested.", "properties": {"density": {"bar": "met", "least_change_taken_as_resolved": "10%"}, "Young's modulus": {"bar": "missed, with an error in a change of 20%, against a bar of 13% and 44% for predicting no change", "least_change_taken_as_resolved": "22%"}, "refractive index": {"bar": "missed, with an error in a change of 11%, against a bar of 3.5% and 22% for predicting no change", "least_change_taken_as_resolved": "13%"}, "mean bond length": {"bar": "missed, with an error in a change of 2.7% among films, against a bar of 2% and 22% for predicting no change", "least_change_taken_as_resolved": "4%"}, "mean coordination number": {"bar": "missed, with an error in a change of 13% (15% among films), against a bar of 10% and 69% for predicting no change", "least_change_taken_as_resolved": "17%"}}, "failed": {"Tauc gap, between like materials": "an error in a change of 29%, against a bar of 9% and 24% for predicting no change"}}, "atoms_in_the_cell": {"Ge": 31, "Sb": 36, "Te": 30}, "density_g_per_cm3": 5.786, "youngs_modulus_gpa": null, "mean_coordination": 3.155, "mean_bond_length_angstrom": 2.747, "formation_energy_ev_per_atom": 0.11, "refractive_index": 5.497, "tauc_gap_ev": 0.238, "bulk_modulus_gpa": null, "shear_modulus_gpa": null, "hse06_gap_between_levels_at_gamma_ev": 0.39, "failures": ["It gave no response to a field. As VASP had left it, its gap in r²SCAN is under 0.25 eV, which is too narrow for a finite field."], "structure_from_the_learned_potential": {"cubic_cell_side_angstrom": 14.356, "positions_angstrom": {"Ge": [[7.163, 13.004, 9.337], [12.606, 5.258, 8.562], [0.928, 11.0, 9.832], [4.966, 1.618, 9.776], [1.734, 8.421, 6.981], [3.06, 1.99, 12.417], [7.592, 3.09, 11.171], [7.251, 4.914, 0.53], [9.546, 2.735, 9.708], [12.952, 9.445, 4.656], [5.711, 3.996, 9.838], [7.308, 9.111, 6.69], [5.15, 8.831, 5.472], [12.748, 10.206, 12.878], [9.595, 12.66, 13.222], [1.03, 12.269, 7.729], [1.856, 10.686, 6.064], [10.175, 3.76, 4.236], [3.177, 13.643, 7.672], [11.29, 11.447, 0.136], [4.88, 0.185, 3.285], [4.603, 3.886, 13.391], [3.856, 7.122, 6.8], [4.557, 5.771, 2.832], [8.985, 14.265, 2.729], [9.94, 9.803, 1.349], [2.592, 3.286, 8.291], [1.918, 5.353, 9.705], [13.329, 13.416, 6.946], [8.607, 8.992, 13.779], [10.017, 8.224, 11.913]], "Sb": [[8.603, 6.058, 11.343], [0.661, 10.833, 3.703], [8.268, 5.711, 4.297], [10.775, 12.462, 3.574], [11.578, 8.165, 2.71], [12.579, 7.621, 12.271], [13.55, 14.077, 12.202], [4.374, 11.469, 5.618], [2.344, 1.069, 9.827], [4.539, 3.092, 6.221], [2.636, 11.785, 11.757], [10.617, 12.923, 6.433], [7.251, 7.804, 9.027], [1.316, 8.288, 9.607], [13.867, 7.675, 1.037], [13.17, 4.887, 1.042], [6.71, 7.093, 13.338], [9.398, 8.587, 5.137], [14.007, 7.274, 5.827], [8.45, 10.73, 3.369], [13.463, 1.166, 8.639], [4.494, 8.719, 9.728], [7.712, 11.053, 12.151], [10.772, 0.568, 12.279], [13.577, 2.131, 4.09], [8.536, 2.933, 13.647], [6.43, 3.846, 2.913], [1.338, 3.662, 1.723], [6.316, 5.344, 7.641], [8.702, 3.602, 7.353], [11.897, 3.603, 10.744], [13.575, 12.947, 0.578], [0.765, 2.128, 13.678], [10.606, 4.843, 13.062], [9.689, 2.363, 2.041], [4.074, 14.13, 13.577]], "Te": [[12.848, 11.656, 10.642], [14.311, 13.637, 4.519], [7.184, 0.411, 4.539], [1.831, 14.322, 1.07], [12.809, 7.882, 9.376], [10.049, 0.135, 9.549], [6.363, 0.805, 7.749], [7.765, 13.261, 0.645], [5.105, 1.734, 1.08], [0.359, 3.029, 6.931], [5.587, 8.206, 2.935], [3.005, 5.278, 4.986], [4.501, 11.836, 9.326], [12.519, 4.934, 3.828], [4.272, 12.029, 2.829], [9.446, 10.072, 10.129], [2.982, 1.125, 4.827], [3.047, 5.649, 0.533], [11.215, 1.974, 5.914], [6.5, 0.611, 11.659], [11.359, 10.153, 6.672], [4.206, 5.718, 11.144], [12.28, 1.478, 1.474], [9.383, 6.038, 1.712], [4.136, 9.443, 12.478], [10.177, 6.019, 7.662], [0.451, 4.649, 11.81], [7.622, 11.687, 6.83], [0.76, 10.699, 13.948], [1.232, 7.768, 3.375]]}}, "structure_relaxed_by_dft": {"cubic_cell_side_angstrom": 14.427, "positions_angstrom": {"Ge": [[7.095, 13.115, 9.285], [12.926, 5.201, 8.926], [0.99, 11.084, 9.812], [4.97, 1.815, 9.786], [1.618, 8.392, 6.924], [3.09, 2.134, 12.506], [7.642, 3.186, 11.245], [6.968, 5.051, 0.26], [9.743, 2.876, 9.917], [12.947, 9.486, 4.447], [5.704, 4.203, 9.913], [7.291, 9.237, 6.818], [5.111, 8.877, 5.64], [12.919, 10.276, 12.9], [9.749, 12.666, 13.348], [1.144, 12.382, 7.692], [1.737, 10.675, 6.064], [9.856, 3.578, 4.43], [3.294, 13.812, 7.716], [11.462, 11.434, 0.182], [4.813, 0.1, 3.237], [4.747, 3.963, 13.854], [3.821, 7.152, 6.96], [4.615, 5.798, 2.908], [8.916, 14.219, 2.738], [10.005, 9.776, 1.298], [2.516, 3.429, 8.345], [1.505, 5.28, 9.788], [13.541, 13.428, 6.789], [8.746, 9.066, 13.678], [10.26, 8.364, 11.873]], "Sb": [[8.941, 6.139, 11.189], [0.709, 10.865, 3.627], [8.106, 5.687, 4.482], [10.812, 12.507, 3.641], [11.444, 7.998, 2.689], [12.827, 7.688, 12.239], [13.644, 14.24, 12.368], [4.264, 11.484, 5.69], [2.384, 1.175, 9.883], [4.762, 3.259, 5.947], [2.831, 11.847, 11.646], [10.79, 12.963, 6.52], [7.212, 7.987, 9.181], [1.191, 8.347, 9.562], [13.796, 7.591, 1.119], [13.225, 4.771, 1.118], [6.916, 7.171, 13.014], [9.374, 8.595, 5.259], [14.042, 7.274, 5.541], [8.541, 10.724, 3.358], [13.316, 1.314, 8.114], [4.336, 8.392, 9.785], [7.948, 11.147, 12.049], [10.85, 0.557, 12.53], [13.533, 2.067, 3.714], [8.686, 3.193, 13.747], [6.295, 3.729, 3.343], [1.205, 3.548, 2.138], [6.552, 5.495, 7.765], [8.857, 3.473, 7.443], [12.166, 3.794, 11.211], [13.743, 12.973, 0.594], [0.898, 2.013, 14.119], [10.662, 5.219, 13.317], [9.571, 2.276, 2.059], [4.189, 14.283, 13.61]], "Te": [[13.041, 11.854, 10.741], [0.054, 13.651, 4.34], [7.154, 0.341, 4.564], [2.079, 14.208, 1.145], [12.748, 7.908, 9.423], [10.116, 0.24, 9.817], [6.345, 0.901, 7.751], [7.798, 13.139, 0.65], [5.311, 1.79, 1.013], [0.45, 3.16, 6.672], [5.354, 8.315, 3.082], [3.035, 5.391, 5.063], [4.564, 11.837, 9.278], [12.239, 4.733, 3.86], [4.305, 11.872, 2.933], [9.775, 10.249, 10.067], [3.055, 1.256, 4.895], [3.196, 5.739, 0.683], [11.14, 1.636, 6.293], [6.49, 0.792, 11.688], [11.476, 10.078, 6.604], [3.979, 5.839, 11.138], [12.123, 1.408, 1.266], [8.69, 6.431, 1.825], [4.245, 9.497, 12.43], [10.784, 5.634, 7.313], [0.498, 4.63, 12.223], [7.572, 11.819, 6.828], [0.849, 10.761, 13.997], [1.257, 7.678, 3.228]]}}, "structure_as_vasp_had_left_it": {"cubic_cell_side_angstrom": 14.451, "positions_angstrom": {"Ge": [[7.085, 13.047, 9.379], [12.794, 5.243, 8.874], [1.015, 11.172, 9.819], [4.99, 1.754, 9.836], [1.654, 8.403, 6.952], [3.11, 2.138, 12.486], [7.591, 3.29, 11.309], [6.994, 4.862, 0.406], [9.586, 2.865, 9.905], [13.001, 9.562, 4.483], [5.709, 4.158, 9.89], [7.347, 9.208, 6.803], [5.168, 8.861, 5.597], [12.908, 10.281, 12.913], [9.743, 12.759, 13.378], [1.169, 12.404, 7.65], [1.816, 10.672, 6.065], [9.934, 3.675, 4.393], [3.34, 13.796, 7.618], [11.464, 11.499, 0.167], [4.862, 0.082, 3.297], [4.702, 3.985, 13.769], [3.872, 7.145, 6.953], [4.575, 5.81, 2.858], [8.977, 14.26, 2.808], [10.054, 9.836, 1.314], [2.512, 3.326, 8.314], [1.812, 5.385, 9.786], [13.582, 13.463, 6.758], [8.704, 9.155, 13.786], [10.178, 8.342, 11.975]], "Sb": [[8.713, 6.135, 11.466], [0.801, 10.85, 3.62], [8.181, 5.796, 4.361], [10.871, 12.509, 3.658], [11.525, 8.057, 2.673], [12.756, 7.658, 12.261], [13.667, 14.281, 12.304], [4.331, 11.47, 5.693], [2.428, 1.036, 9.793], [4.554, 3.137, 6.273], [2.938, 11.851, 11.639], [10.83, 12.992, 6.543], [7.344, 7.888, 9.138], [1.255, 8.437, 9.608], [13.902, 7.629, 1.106], [13.28, 4.81, 1.133], [6.805, 7.223, 13.402], [9.441, 8.609, 5.223], [14.05, 7.327, 5.599], [8.574, 10.766, 3.363], [13.338, 1.312, 8.121], [4.543, 8.464, 9.855], [7.939, 11.225, 12.082], [10.886, 0.62, 12.537], [13.607, 2.096, 3.749], [8.677, 3.054, 13.793], [6.41, 3.863, 2.953], [1.257, 3.554, 2.071], [6.49, 5.473, 7.721], [8.852, 3.529, 7.429], [11.905, 3.755, 11.067], [13.766, 13.036, 0.523], [0.885, 2.071, 14.033], [10.644, 5.101, 13.374], [9.656, 2.266, 2.093], [4.178, 14.26, 13.637]], "Te": [[13.043, 11.857, 10.727], [14.439, 13.65, 4.272], [7.184, 0.345, 4.619], [2.004, 14.254, 1.1], [12.845, 7.993, 9.459], [10.05, 0.255, 9.849], [6.375, 0.838, 7.808], [7.817, 13.248, 0.692], [4.887, 1.881, 1.097], [0.371, 3.242, 6.703], [5.357, 8.309, 3.019], [3.064, 5.352, 5.052], [4.614, 11.678, 9.238], [12.319, 4.802, 3.861], [4.227, 11.912, 2.939], [9.776, 10.221, 10.154], [3.039, 1.076, 5.049], [3.155, 5.767, 0.617], [11.162, 1.751, 6.299], [6.468, 0.82, 11.786], [11.504, 10.133, 6.657], [4.167, 5.849, 11.248], [12.21, 1.44, 1.273], [8.955, 6.426, 1.741], [4.291, 9.456, 12.542], [10.531, 5.864, 7.474], [0.565, 4.531, 11.981], [7.678, 11.787, 6.941], [0.84, 10.802, 13.974], [1.263, 7.697, 3.29]]}}, "notes_on_the_results": {"why_null": "Values of youngs_modulus_gpa, bulk_modulus_gpa and shear_modulus_gpa that aren't known to be sound are left out."}, "run_times": ["melt and quench on a learned NEP in LAMMPS, and an anneal on PET-MAD-S 1.6, 6 runs (97 to 103 atoms): 1,088 to 2,342 s each on 4 vCPUs (AMD EPYC).", "r²SCAN+rVV10 relaxation in our DFT code, 6 runs (97 to 103 atoms): 93 to 171 s each on 8 vCPUs (AMD EPYC).", "r²SCAN optical spectrum and HSE06 levels in our DFT code, 6 runs (97 to 103 atoms): 107 to 277 s each on 16 vCPUs (AMD EPYC, Intel Xeon)."]}